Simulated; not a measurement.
{"property": "core-level binding energies and their shifts (XPS)", "surface": "amorphous SiO₂ with 4.1 OH per nm²", "species": "What this step leaves on the surface.", "step": "First ligand exchange, on amorphous SiO₂ with 4.1 OH per nm²: SiHCl₃ binds at O–H and loses Cl as HCl", "equation": "O–H* + SiHCl₃ → O–SiHCl₂* + HCl", "notation": "A star marks what is bound to the surface.", "molecules": ["SiHCl₃, trichlorosilane (TCS)", "HCl, hydrogen chloride"], "structure_from": "r²SCAN+rVV10 in our DFT code relaxed it, after a search with a learned potential. In that functional the step's energy is -0.56 eV, where a negative one is downhill. That doesn't show that the step occurs, and the product may have lower forms.", "series": ["Core levels after a step on several surfaces: SiHCl₃ binds at X–H and loses Cl as HCl, changing the surface", "Core levels after a step on amorphous SiO₂ with 4.1 OH per nm²: SiHL₃ binds at O–H and loses L as HL, changing the ligand L", "Core levels after a step on amorphous SiO₂ with 4.1 OH per nm²: a precursor of Si binds at O–H and loses Cl as HCl, changing the rest of the precursor", "Core levels after a step on amorphous SiO₂ with 4.1 OH per nm²: SiHCl₃ binds at O–H and loses L as HL, changing which ligand L reacts", "Core levels after a step on amorphous SiO₂ with 4.1 OH per nm²: SiHCl₃ loses one Cl after another, the first as it arrives from the gas, changing the number of ligands already lost"], "slab": "The slab was cut from a glass that the learned potential PET-MAD-S 1.6 quenched from the melt, and that r²SCAN+rVV10 relaxed to zero stress. Its lower part is held, and the cut bonds there are capped with H or OH. That potential chose which silanols to condense, and annealed the top, and r²SCAN+rVV10 then chose among several forms. Here its cell has 60 O, 30 Si, 12 H and 2 Cl in all, on 1.45 nm², which makes 0.69 of the added species per nm². This is one patch of 1.5 nm² of one glass, whose sites differ from each other and from other patches'. It has strained small rings, and hollows about 5 Å deep. The clean face is metastable, as a rearranged form of a slab of 101 atoms lies about 1.6 eV lower in r²SCAN+rVV10.", "definition": "A binding energy is the energy that takes one electron out of that atom's core shell, with the other electrons relaxed and the nuclei held, as in the main line of an X-ray photoelectron spectrum (XPS). It counts from the clean face's vacuum level, with the substrate's own lines held where they are on the clean face, as spectra are aligned in practice. A measured spectrum counts from the sample's Fermi level, and so lies several eV lower, so it's the distances between the lines here, the substrate's included, that compare with one. A shift is this line less the other, so that a positive one is a higher binding energy. Its initial-state part is the change in the depth of the shell's Kohn–Sham level without a hole, and its final-state part is the rest, which is negative where the hole is better screened. Satellites, multiplets and vibrations are left out.", "method": "Plane-wave PAW DFT in VASP 6.6.1, in r²SCAN, HSE06 and PBEsol, all on that one structure, with a cutoff of 450 eV, real-space projectors, Gaussian smearing of 0.05 eV, the Γ point, and the Coulomb kernel cut off across the vacuum. The PAW files are O, Si_GW, H and Cl_GW. Each energy is the difference of two self-consistent total energies, with and without the hole (ΔSCF). The hole is spherical and has no spin, and the rest of the core is frozen. The runs have no spin. The electron leaves the slab. Our own classical correction turns the thin slab, with a hole in every cell, into a thick solid with one hole. It treats the hole as a charge in a layered dielectric (after Komsa and Pasquarello, Phys. Rev. Lett. 110, 095505, 2013), whose permittivity is the slab's own answer to a field in r²SCAN. With a hole the bands' fillings are held, with few or no empty bands, so VASP's warnings of too few bands and of their order are expected. The energy is minimised until a step gains under 3 meV, or for at most 16 steps (twice, if those still gain over 30), in PBEsol from the ground state's orbitals, and then in each other functional from the last one's. That aims at the state which grows out of the ground state, though where the hole pulls an empty level down, electrons can drift into it. Charges are Bader's, from critic2, and count the hole's own. They're only a rough guide to a shift, since a hole makes its atom's basin swell, and the border between two atoms of one element moves easily. So a species' gain of Bader electrons overstates what the hole draws from the slab, most of all where its atom is bonded to the surface. A bond here is a distance within about 0.4 Å of the sum of two covalent radii. For H that is 0.3 Å, so a line's fragment may be named without an H that bridges to the surface.", "scale": "The calculation gives only differences, so each functional is made to match one measured line of each element, which no shift depends on: Si 2p3/2 at 107.1 eV in SiH4 gas (our estimate from the 107.3 eV that Ozaki et al., 2016 give for Si 2p, which we take for the doublet's centre); Cl 2p3/2 at 207.39 eV in HCl gas (as given by Beach, 1985); O 1s at 539.9 eV in H2O gas (as given by Ozaki et al., 2016).", "known_errors": "Our lab check was on OH, water and small molecules on oxides, half of them on TiO₂. r²SCAN missed 14 measured shifts between two lines of one element in one sample by 0.30 eV on average, or 11% of their mean size (HSE06 by 0.31 eV and PBEsol by 0.29 eV), and by 1.1 at most, and had the right sign in 14 of the 14 of 0.2 eV or more. It missed 4 distances between lines of unlike elements by 0.34 eV on average, or 0.16% (HSE06 by 0.26 eV and PBEsol by 0.53 eV), and by 0.5 at most. That met our own marks. It had no case like this one, with such a species on this sort of substrate, so these values' errors may be larger. On the molecules by which we chose the PAW files, r²SCAN's shifts differed on average from those of all-electron PySCF, whose whole core relaxes, by 0.18 eV for Si (7%; 6 molecules; 0.11 eV in the final-state part alone), 0.09 eV for Cl (3%; 7 molecules; 0.03 eV in the final-state part alone) and 0.03 eV for O (2%; 8 molecules; 0.05 eV in the final-state part alone). In tests on a few insulators and semiconductors, a line moved by 0.03 eV on average and 0.16 at most with the holes twice as far apart, at the same coverage (21 holes, in PBEsol); by 0.03 eV on average and 0.10 at most with a thicker slab (9 holes, in PBEsol); by 0.01 eV on average and 0.08 at most with a finer k-mesh (15 holes, in PBEsol); by 0.03 eV on average and 0.13 at most with a cutoff of 600 eV and exact projectors (9 holes, in r²SCAN). Between our thin slabs of one compound, the distance of the substrate's own lines from each other varies by up to about 0.4 eV (0.7 in SrTiO₃). No shift of a surface species from a free molecule was checked against measurements, and such a one also has the error of the face's vacuum level. The lines are for this coverage, and include the field of the species in the other cells. In three PBEsol tests outside metals, a quarter of the coverage moved a line by 0.14 to 0.37 eV, or 14 to 27% of the species' change to the vacuum level. A line also depends on its structure: bonds 0.02 Å shorter moved one molecule's Hf 4f by 0.22 eV.", "substrate": {"about": "Its own lines are of a hole on one atom near the clean slab's middle, which is only 5 Å under its outermost atoms, moved by their initial-state shifts to the mean of that element's atoms there.", "binding_energy_eV": {"Si 2p3/2": {"r²SCAN": 108.86, "HSE06": 108.91, "PBEsol": 108.59}, "O 1s": {"r²SCAN": 538.2, "HSE06": 538.17, "PBEsol": 538.16}}, "standard_deviation_of_those_atoms'_levels_in_r²SCAN_eV": {"Si": 0.18, "O": 0.16}, "electronic_permittivity_in_the_slab's_middle_in_r²SCAN": 2.3, "change_of_the_vacuum_level_from_the_clean_face's_in_r²SCAN_eV": 0.11}, "lines": [{"line": "Si 2p3/2", "atom": "Si1", "which_is": "Si in Cl2HSi, bonded to H and 2 Cl, and to O of the surface", "atoms_like_it_with_itself": 1, "bond_lengths_ang": {"H": [1.46], "Cl": [2.03, 2.06], "surface O": [1.6]}, "height_over_the_clean_face's_outermost_heavy_atom_ang": 0.6, "binding_energy_eV": {"r²SCAN": 109.06, "HSE06": 109.12, "PBEsol": 108.85}, "shifts": [{"from": "the substrate's own line", "eV": {"r²SCAN": 0.2, "HSE06": 0.21, "PBEsol": 0.26}, "initial-state_part_in_r²SCAN_eV": 0.28, "final-state_part_in_r²SCAN_eV": -0.08}, {"from": "free SiHCl3's Si bonded to H and 3 Cl", "eV": {"r²SCAN": -0.48, "HSE06": -0.48, "PBEsol": -0.53}, "initial-state_part_in_r²SCAN_eV": 0.0, "final-state_part_in_r²SCAN_eV": -0.48}], "in_r²SCAN": {"bader_charge_without_and_with_the_hole_e": [2.92, 2.52], "species'_gain_of_bader_electrons_with_the_hole": 0.23, "correction_for_the_hole's_images_already_included_eV": 2.42}}, {"line": "Cl 2p3/2", "atom": "Cl2", "which_is": "Cl in Cl2HSi, bonded to Si", "atoms_like_it_with_itself": 2, "bond_lengths_ang": {"Si": [2.03]}, "height_over_the_clean_face's_outermost_heavy_atom_ang": 1.7, "binding_energy_eV": {"r²SCAN": 206.16, "HSE06": 206.15, "PBEsol": 206.1}, "shifts": [{"from": "free SiHCl3's Cl bonded to Si", "eV": {"r²SCAN": -0.45, "HSE06": -0.45, "PBEsol": -0.49}, "initial-state_part_in_r²SCAN_eV": 0.17, "final-state_part_in_r²SCAN_eV": -0.62}], "in_r²SCAN": {"bader_charge_without_and_with_the_hole_e": [-0.74, 0.05], "species'_gain_of_bader_electrons_with_the_hole": 0.1, "range_of_the_like_atoms'_initial-state_shifts_from_this_one_eV": [0.0, 0.21], "correction_for_the_hole's_images_already_included_eV": 2.49}}, {"line": "O 1s", "atom": "O3", "which_is": "surface O bonded to Si, and to Si of the species", "atoms_like_it_with_itself": 1, "bond_lengths_ang": {"Si": [1.62], "species Si": [1.6]}, "height_over_the_clean_face's_outermost_heavy_atom_ang": -0.4, "binding_energy_eV": {"r²SCAN": 538.52, "HSE06": 538.49, "PBEsol": 538.49}, "shifts": [{"from": "the substrate's own line", "eV": {"r²SCAN": 0.31, "HSE06": 0.32, "PBEsol": 0.33}, "initial-state_part_in_r²SCAN_eV": 0.25, "final-state_part_in_r²SCAN_eV": 0.06}], "in_r²SCAN": {"bader_charge_without_and_with_the_hole_e": [-1.62, -0.9], "correction_for_the_hole's_images_already_included_eV": 2.32}}], "agreement_of_the_functionals": {"shifts_whose_sign_they_agree_on": 4, "shifts_whose_sign_they_disagree_on": 0, "their_mean_span": "0.04 eV, or 12% of the shifts' mean size"}, "clean_face's_top_atoms'_binding_energies_in_r²SCAN_eV": ["O bonded to H and Si, 0.0 Å deep: 537.80", "O bonded to H and Si, 0.4 Å deep: 538.92", "Si bonded to 4 O, 1.7 Å deep: 108.88", "O bonded to 2 Si, 2.8 Å deep: 538.15"], "structure": {"about": "In Å, with z along the outward normal. The atoms with lines are numbered, and the rest of the species and the slab's nearest atoms follow.", "cell_ang": [[12.048, 0.0, 0.0], [-0.184, 12.041, 0.0], [0.0, 0.0, 22.0]], "atoms": ["Si1 0.00 0.00 0.00", "Cl2 -1.32 1.11 1.06", "O3 -0.77 -0.91 -1.08", "H 0.80 -0.84 0.89", "Cl 1.27 1.28 -1.00", "Si -1.73 -0.99 -2.38", "H -0.19 3.11 -0.86", "O -1.49 -2.50 -2.98", "O -1.30 0.16 -3.42", "O -3.26 -0.71 -1.98", "H -2.75 3.29 -0.88", "O -0.93 3.72 -0.97"]}, "run_times": ["the ground state of a slab in VASP, in PBEsol and then r²SCAN and then HSE06, with its answer to a field (104 atoms): 1,382 s on 16 vCPUs (AMD EPYC).", "a core hole of a slab in VASP, in PBEsol and then r²SCAN and then HSE06, 3 runs (104 atoms): 373 to 768 s each on 16 vCPUs (AMD EPYC, Intel Xeon)."]}